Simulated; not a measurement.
{"series": "MoSSe (S–Mo–Se from the bottom) on MoSSe (Se–Mo–S from the bottom), parallel", "what_changes": "the vertical pressure", "about": "These values are gathered from the members' own records, and the series may have further members that aren't given here. A pair of members is compared in the methods that have both. The methods disagree on it if two put it in opposite orders, each by more than any stated margin, and it's otherwise too close to tell if one is within that margin. Signs are counted likewise. A percentage is null where the mean size is within the margin. Agreement between methods doesn't show that they're right.", "quantities": [{"quantity": "the size of the change in the potential's step between the two hollow stackings, in mV", "methods_and_checks": ["Plane-wave PAW DFT in VASP, for free-standing layers with static nuclei, each in its method's own structure. Any values in HSE06 or the RPA are instead single points on the r²SCAN+rVV10 structures. Each layer's type of structure is assumed, and it may never have been made in that form. r²SCAN+rVV10's steps are 10% off measured ones in bilayers and 20% in thicker stacks, for BN and dichalcogenides. It puts MoS₂'s above those of WS₂, MoSe₂ and WSe₂, where the one study of all four puts it lowest. Barriers, binding energies and gaps weren't checked against measurements, and the one wall's width that was is 51% too large. "], "members": [{"member": "0 GPa", "r²SCAN+rVV10": 132.2, "LDA": 202.1, "HSE06-D3(BJ)": 121.3}, {"member": "1 GPa", "r²SCAN+rVV10": 163.4, "LDA": 237.3, "HSE06-D3(BJ)": 152.6}, {"member": "2 GPa", "r²SCAN+rVV10": 192.1, "LDA": 265.2, "HSE06-D3(BJ)": 181.1}, {"member": "4 GPa", "r²SCAN+rVV10": 237.2, "LDA": 307.2, "HSE06-D3(BJ)": 227.9}, {"member": "8 GPa", "r²SCAN+rVV10": 305.3, "LDA": 365.2, "HSE06-D3(BJ)": 299.3}], "agreement": {"all methods": {"on_each_member's_sign": {"agree": 5, "disagree": 0}, "on_each_pair's_order": {"agree": 10, "disagree": 0}}, "LDA against r²SCAN+rVV10": {"on_each_member's_sign": {"agree": 5, "disagree": 0}, "on_each_pair's_order": {"agree": 10, "disagree": 0}, "mean_difference": 69.4, "mean_absolute_difference_as_percent_of_the_mean_size": 33.7, "mean_absolute_difference_in_changes_between_members_as_percent_of_their_mean_size": 7.4}, "HSE06-D3(BJ) against r²SCAN+rVV10": {"on_each_member's_sign": {"agree": 5, "disagree": 0}, "on_each_pair's_order": {"agree": 10, "disagree": 0}, "mean_difference": -9.6, "mean_absolute_difference_as_percent_of_the_mean_size": 4.7, "mean_absolute_difference_in_changes_between_members_as_percent_of_their_mean_size": 2.8}}}, {"quantity": "the barrier to sliding out of the lower hollow, in meV per cell"}, {"quantity": "the spacing in the lower hollow, in Å", "methods_and_checks": ["Plane-wave PAW DFT in VASP, for free-standing layers with static nuclei, each in its method's own structure. Any values in HSE06 or the RPA are instead single points on the r²SCAN+rVV10 structures. Each layer's type of structure is assumed, and it may never have been made in that form. r²SCAN+rVV10's steps are 10% off measured ones in bilayers and 20% in thicker stacks, for BN and dichalcogenides. It puts MoS₂'s above those of WS₂, MoSe₂ and WSe₂, where the one study of all four puts it lowest. Barriers, binding energies and gaps weren't checked against measurements, and the one wall's width that was is 51% too large. "], "members": [{"member": "0 GPa", "r²SCAN+rVV10": 3.063, "LDA": 2.843}, {"member": "1 GPa", "r²SCAN+rVV10": 2.952, "LDA": 2.743}, {"member": "2 GPa", "r²SCAN+rVV10": 2.862, "LDA": 2.671}, {"member": "4 GPa", "r²SCAN+rVV10": 2.734, "LDA": 2.564}, {"member": "8 GPa", "r²SCAN+rVV10": 2.564, "LDA": 2.419}], "agreement": {"margin": 0.005, "all methods": {"on_each_member's_sign": {"agree": 5, "disagree": 0}, "on_each_pair's_order": {"agree": 10, "disagree": 0}}, "LDA against r²SCAN+rVV10": {"on_each_member's_sign": {"agree": 5, "disagree": 0}, "on_each_pair's_order": {"agree": 10, "disagree": 0}, "mean_difference": -0.187, "mean_absolute_difference_as_percent_of_the_mean_size": 6.6, "mean_absolute_difference_in_changes_between_members_as_percent_of_their_mean_size": 15.5}}}, {"quantity": "the gap in the hollow that is lower in r²SCAN+rVV10, in eV", "methods_and_checks": ["Plane-wave PAW DFT in VASP, for free-standing layers with static nuclei, each in its method's own structure. Any values in HSE06 or the RPA are instead single points on the r²SCAN+rVV10 structures. Each layer's type of structure is assumed, and it may never have been made in that form. r²SCAN+rVV10's steps are 10% off measured ones in bilayers and 20% in thicker stacks, for BN and dichalcogenides. It puts MoS₂'s above those of WS₂, MoSe₂ and WSe₂, where the one study of all four puts it lowest. Barriers, binding energies and gaps weren't checked against measurements, and the one wall's width that was is 51% too large. "], "members": [{"member": "0 GPa", "r²SCAN+rVV10": 1.01, "LDA": 0.772, "HSE06": 1.417}, {"member": "1 GPa", "r²SCAN+rVV10": 0.902, "LDA": 0.662, "HSE06": 1.302}, {"member": "2 GPa", "r²SCAN+rVV10": 0.803, "LDA": 0.579, "HSE06": 1.195}, {"member": "4 GPa", "r²SCAN+rVV10": 0.64, "LDA": 0.446, "HSE06": 1.019}, {"member": "8 GPa", "r²SCAN+rVV10": 0.384, "LDA": 0.256, "HSE06": 0.738}]}, {"quantity": "a lone shear wall's width in the continuum model, in nm", "methods_and_checks": ["Plane-wave PAW DFT in VASP, for free-standing layers with static nuclei, each in its method's own structure. Any values in HSE06 or the RPA are instead single points on the r²SCAN+rVV10 structures. Each layer's type of structure is assumed, and it may never have been made in that form. r²SCAN+rVV10's steps are 10% off measured ones in bilayers and 20% in thicker stacks, for BN and dichalcogenides. It puts MoS₂'s above those of WS₂, MoSe₂ and WSe₂, where the one study of all four puts it lowest. Barriers, binding energies and gaps weren't checked against measurements, and the one wall's width that was is 51% too large. "], "members": [{"member": "0 GPa", "r²SCAN+rVV10": 3.96, "LDA": 3.39}, {"member": "1 GPa", "r²SCAN+rVV10": 3.38, "LDA": 2.92}, {"member": "2 GPa", "r²SCAN+rVV10": 3.01, "LDA": 2.63}, {"member": "4 GPa", "r²SCAN+rVV10": 2.55, "LDA": 2.26}, {"member": "8 GPa", "r²SCAN+rVV10": 2.08, "LDA": 1.88}], "agreement": {"margin": 0.05, "all methods": {"on_each_member's_sign": {"agree": 5, "disagree": 0}, "on_each_pair's_order": {"agree": 10, "disagree": 0}}, "LDA against r²SCAN+rVV10": {"on_each_member's_sign": {"agree": 5, "disagree": 0}, "on_each_pair's_order": {"agree": 10, "disagree": 0}, "mean_difference": -0.38, "mean_absolute_difference_as_percent_of_the_mean_size": 12.7, "mean_absolute_difference_in_changes_between_members_as_percent_of_their_mean_size": 19.8}}}]}